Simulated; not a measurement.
{"formula": "Sc3NiRu2In3", "space_group": "P-62m", "property": "orbital make-up of the electronic states", "method": {"name": "r²SCAN, with Löwdin's projections of the states", "program": "our DFT code", "known_error": "In our tests on 61 crystals, our DFT code and VASP agreed within 0.05 eV on a centre and 1 point on a share nine times in ten, but another choice of orbitals often changes a share by 10 to 60% of itself, and typically moves a centre by 0.1 eV, or by 0.3 for an early metal's d and 0.7 for a metal's p."}, "notes": ["Our DFT code projects the states on free atoms' orbitals, made orthogonal by Löwdin's method, and our own script averages over energy, so counts and shares are approximate.", "A shell's centre is the mean energy of the middle 80% of its filled states, over all its element's atoms, and its marks are the means around their 10% and 90% points. Its count includes its share of the bonds, so a formally empty shell has one too.", "Energies are from the Fermi level, and states are counted down to −12 eV, or −17 for Sc 3d, In 5s and In 5p. A shell may have gaps between its marks, so its centre is a mean and needn't be a level. Weight in a distant band can pull a mark far out, and the centre too.", "Densities of states are of both spins, and are converged to about 5%, except beside narrow peaks and in dips. Those at the Fermi level are averaged over about 0.1 eV, so beside a steep edge they take in its tail.", "The rest of the states lies in shells that aren't named, such as most elements' outer s, or in no orbital, as between the atoms. Most metals' empty p shells aren't projected on, so their neighbours' counts and shares take in part of that weight.", "The d shell of Sc is wide enough to take in part of the neighbours' states, so its weight in the filled states and at the Fermi level can be too high.", "These states are calculated without spin–orbit coupling, which would split In 5p."], "values": {"filled_shells": {"Sc 3d": {"electrons_per_atom": 1.8, "centre_eV": -1.81, "lower_mark_eV": -4.5, "upper_mark_eV": -0.3}, "Ni 3d": {"electrons_per_atom": 8.9, "centre_eV": -1.73, "lower_mark_eV": -2.8, "upper_mark_eV": -1.0}, "Ru 4d": {"electrons_per_atom": 7.6, "centre_eV": -1.74, "lower_mark_eV": -3.0, "upper_mark_eV": -0.8}, "In 5s": {"electrons_per_atom": 1.2, "centre_eV": -5.98, "lower_mark_eV": -8.1, "upper_mark_eV": -2.1}, "In 5p": {"electrons_per_atom": 2.3, "centre_eV": -2.84, "lower_mark_eV": -6.0, "upper_mark_eV": -0.5}}, "states_at_the_fermi_level_per_eV_per_atom": 0.83, "mean_states_per_eV_per_atom_in_ranges_from_the_fermi_level": {"−1.5 to 0 eV": 1.03, "−0.3 to 0 eV": 0.62, "0 to 0.3 eV": 0.81, "0 to 1.5 eV": 0.47}, "shares_at_the_fermi_level_percent": {"Sc 3d": 33, "In 5p": 26, "Ru 4d": 22, "Ni 3d": 7, "In 5s": 2, "the rest": 10}, "states_at_the_fermi_level_per_eV_per_atom_of_its_element": {"Sc 3d": 0.83, "Ni 3d": 0.53, "Ru 4d": 0.83, "In 5s": 0.046, "In 5p": 0.64}}, "structure": {"cell": {"a": 7.484, "c": 3.384}, "sites": [["Sc", "3f", 0.4018, 0, 0], ["Ni", "1a", 0, 0, 0], ["Ru", "2d", "1/3", "2/3", 0.5], ["In", "3g", 0.737, 0, 0.5]], "relaxed_in": "r²SCAN", "starting_structure": "a calculated one from the Alexandria database"}, "ground_state": {"method": "r²SCAN", "program": "our DFT code", "energy_above_hull_meV_per_atom": 62, "magnetic_order": "none"}, "repeats": [{"of": "the analysis of the shells", "report": ["Our own script projected VASP's r²SCAN states of our DFT code's structure on free atoms' orbitals, made orthogonal by Löwdin's method, so counts and shares are approximate.", "Filled states per atom, of the shells that this analysis covers, with their centre, and in brackets their mean energies around the 10% and the 90% mark: Sc 3d, 1.8 electrons at −1.83 eV (−4.65 to −0.29); Ni 3d, 8.9 electrons at −1.73 eV (−2.80 to −0.98); Ru 4d, 7.6 electrons at −1.73 eV (−3.03 to −0.78); In 5s, 1.2 electrons at −5.96 eV (−8.15 to −2.03); In 5p, 2.3 electrons at −2.86 eV (−6.14 to −0.48).", "Energies are from the Fermi level, and states are counted down to −12 eV, or −17 for Sc 3d, In 5s and In 5p. A shell may have gaps between its marks, and a little weight in a distant band can pull either one far out. The d shell of Sc is wide enough to take in part of its neighbours' states, so its count can be too high."]}, {"of": "the analysis of the Fermi level", "report": ["Our own script projected VASP's r²SCAN states of our DFT code's structure on free atoms' orbitals, made orthogonal by Löwdin's method, so counts and shares are approximate.", "States at the Fermi level, per eV and per atom of each element: Sc 3d 0.808, Ni 3d 0.516, Ru 4d 0.806, In 5s 0.045 and In 5p 0.616. So the states there are 33% Sc 3d, 7% Ni 3d, 22% Ru 4d, 2% In 5s, 25% In 5p and 10% in other orbitals. The d shell of Sc is wide enough to take in part of its neighbours' states, so its share can be too high.", "All the states, of both spins, per eV and atom: 0.808 at the Fermi level. Below it they average 0.623 over 0.3 eV and 1.038 over 1.5 eV, and above it 0.807 and 0.467.", "Within 1.5 eV of the Fermi level, and averaged over about 0.1 eV, that density is highest (2.20) at the lower end of that range. It is lowest (0.18) at +1.05 eV."]}], "notes_on_the_results": {"notes": ["Within 1.5 eV of the Fermi level the density of states, per eV and atom and averaged over about 0.1 eV, is highest (2.20) at the lower end of that range. Within 1.5 eV of the Fermi level it is lowest (0.19) at +1.05 eV."]}, "run_times": {"this_property": ["Our DFT code, r²SCAN single point with density of states (9 atoms, 396 k-points, 1,900-point k-mesh for the density of states): 13 s on 16 vCPUs (AMD EPYC)."]}}